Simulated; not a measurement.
{"formula": "MgCdZn2Se4", "space_group": "I-42m", "property": "surface energy and band edges", "of": {"face": "(1 0 2)", "termination": "MgCdZn2Se4, with MgCdZn2Se4 at 2.06 Å beneath it as cut"}, "method": {"name": "r²SCAN+rVV10 on a slab, with HSE06 for the band edges that are marked so", "program": "dft", "known_error": "In our tests on ten faces, ionisation energies were on average 0.4 eV off in HSE06 and 0.8 in r²SCAN, and up to 1.1 and 1.7 too low (MgO), and seven faces' affinities 0.3 and 0.4 eV off on average, and up to 0.9 and 1.2; the surface energy is untested."}, "notes": ["The cut breaks 4.2 Zn–Se (2.46 Å), 2.1 Cd–Se (2.63 Å) and 2.1 Mg–Se (2.55 Å) bonds per nm², for the two new faces together.", "The slab is bare and stoichiometric. A learned potential (PET-OMat) chose its cut and starting positions, from which r²SCAN+rVV10 relaxed it, with its middle held. A reconstruction may have been missed.", "The remaining notes are on the crystal's structure and ground state.", "The gap in r²SCAN+rVV10 is typically 20 to 30% too narrow, by our tests."], "values": {"surface_energy_J_per_m2": 0.54, "ionisation_energy_eV": 6.06, "electron_affinity_eV": 4.16, "ionisation_energy_hse06_eV": 6.38, "electron_affinity_hse06_eV": 3.94, "gap_at_face_eV": 1.91, "tensile_surface_stress_averaged_over_directions_N_per_m": 0.2, "outer_atoms_move_out_from_slab_middle_A": {"Se": 0.16, "Cd": -0.46, "Zn": -0.51, "Mg": -0.4}}, "structure": {"cell": {"a": 5.795, "c": 11.774}, "sites": [["Mg", "2a", 0, 0, 0], ["Cd", "2b", 0, 0, 0.5], ["Zn", "4d", 0, 0.5, 0.25], ["Se", "8i", 0.2438, 0.2438, 0.1343]], "relaxed_in": "r²SCAN+rVV10", "starting_structure": "a calculated one from the Alexandria database", "slab": {"atoms": 64, "thickness_A": 16.5, "surface_cell": {"a": 5.79, "b": 16.52, "gamma": 90.0}}}, "ground_state": {"method": "r²SCAN+rVV10", "program": "dft", "energy_above_hull_meV_per_atom": 22, "magnetic_order": "none"}, "run_times": {"this_property": ["The learned potential PET-OMat, first guess at the structure, which DFT may not use (8 atoms): 8 s on 4 vCPUs (Intel Xeon).", "The learned potential PET-OMat, screening and relaxations of candidate slabs, 3 runs (at most 128 atoms): from 28 s (1 face) to 5.5 min (13 faces) on 16 vCPUs, summing to 6.5 min.", "r²SCAN+rVV10 single point, 5 runs (cell with vacuum): from 13 s (40 atoms, 3 k-points) to 57 s (64 atoms, 8 k-points) on 16 vCPUs (AMD EPYC), summing to 2.3 min.", "r²SCAN+rVV10 single point, 3 runs (24 atoms, cell with vacuum): from 18 s (4 k-points) to 58 s (16 k-points) on 4 vCPUs (AMD EPYC), summing to 99 s.", "r²SCAN+rVV10 single point, 5 runs: from 9 s (8 atoms, 80 k-points) to 50 s (40 atoms, 8 k-points, cell with vacuum) on 4 vCPUs, summing to 2.3 min.", "r²SCAN+rVV10 relaxation in a fixed cell, 2 runs (cell with vacuum, 4 steps): 40 s (24 atoms, 9 k-points) and 89 s (40 atoms, 3 k-points) on 4 vCPUs.", "r²SCAN+rVV10 relaxation in a fixed cell, 4 runs (cell with vacuum): from 17 s (24 atoms, 9 k-points, 4 steps) to 47 s (64 atoms, 3 k-points, 5 steps) on 16 vCPUs (AMD EPYC), summing to 1.9 min.", "r²SCAN+rVV10 single point with band energies, 3 runs (cell with vacuum): from 41 s (40 atoms, 9 k-points, bands at 13 k-points) to 2.8 min (64 atoms, 8 k-points, bands at 18 k-points) on 16 vCPUs (AMD EPYC), summing to 4.2 min.", "r²SCAN+rVV10 single point with band energies, 2 runs (8 atoms, bands at 1 k-point): 7 s (75 k-points) and 8 s (32 k-points) on 4 vCPUs (AMD EPYC).", "HSE06 single point with band energies (8 atoms, 75 k-points, bands at 1 k-point): 24 s on 16 vCPUs (AMD EPYC).", "HSE06 single point, 3 runs (cell with vacuum): from 31 s (24 atoms, 4 k-points) to 78 s (40 atoms, 3 k-points) on 16 vCPUs (AMD EPYC), summing to 2.8 min.", "Together these used 5.3 vCPU-hours.", "These runs were for 3 cuts of its faces together."]}}